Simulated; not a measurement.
{"formula": "Rb2LiRuCl6", "space_group": "P-3m1", "property": "altermagnetism and spin splitting", "method": {"name": "r²SCAN+rVV10", "program": "dft", "known_error": "Its classing of a given order agreed with a second analysis for all 137 antiferromagnets in our tests, so it is as sure as the calculated order and structure."}, "notes": ["These values belong to the calculated collinear order, which may well not be the real one, and another order would have others.", "The remaining notes are on the crystal's structure and ground state.", "Without a U, the gap in r²SCAN+rVV10 of a compound with moments on an open d shell can be several times too narrow.", "r²SCAN+rVV10 can choose the wrong magnetic order, or give one to a crystal that really has none."], "caution": "The crystal's structure or ground state is in some doubt; see the notes after the results.", "values": {"is_altermagnet": false, "largest_spin_moment_within_a_sphere_μB": 0.73}, "structure": {"cell": {"a": 6.907, "c": 5.912}, "sites": [["Rb", "2d", "1/3", "2/3", 0.2604], ["Li", "1a", 0, 0, 0], ["Ru", "1b", 0, 0, 0.5], ["Cl", "6i", 0.1616, 0.8384, 0.7337]], "relaxed_in": "r²SCAN+rVV10", "starting_structure": "a calculated one from the Materials Project"}, "ground_state": {"method": "r²SCAN+rVV10", "program": "dft", "energy_above_hull_meV_per_atom": 0, "magnetic_order": "antiferromagnetic", "kind_of_order_is_decided_in_this_method": false}, "notes_on_the_results": {"notes": ["In the calculated order, spins are opposed in all of the Ru–Ru pairs at 5.91 Å and in 2/3 at 6.91 Å. The real crystal's pattern can be another.", "It isn't an altermagnet, since a translation takes one spin's atoms to the other's, which makes the two spins' bands the same at every k-point. None of the orders that were searched is one.", "The remaining notes are on the crystal's structure and ground state.", "The magnetic order is undecided, since the lowest states are too close to rank with confidence.", "In its magnetic order, a distortion strains the crystal by up to 0.9% and shifts atoms by up to 0.04 Å, which is averaged out in the structure that is given.", "The ground state leaves out spin–orbit coupling, which is strong on Ru, and can change or remove the moments, and with them the order and any gap."]}}